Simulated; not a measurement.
{"formula": "Y2Sc2Ge2C", "space_group": "I4/mmm", "property": "orbital make-up of the electronic states", "method": {"name": "r²SCAN, with Löwdin's projections of the states", "program": "our DFT code", "known_error": "In our tests on 61 crystals, our DFT code and VASP agreed within 0.05 eV on a centre and 1 point on a share nine times in ten, but another choice of orbitals often changes a share by 10 to 60% of itself, and typically moves a centre by 0.1 eV, or by 0.3 for an early metal's d and 0.7 for a metal's p."}, "notes": ["Our DFT code projects the states on free atoms' orbitals, made orthogonal by Löwdin's method, and our own script averages over energy, so counts and shares are approximate.", "A shell's centre is the mean energy of the middle 80% of its filled states, over all its element's atoms, and its marks are the means around their 10% and 90% points. Its count includes its share of the bonds, so a formally empty shell has one too.", "Energies are from the Fermi level, and states are counted down to −17 eV. A shell may have gaps between its marks, so its centre is a mean and needn't be a level. Weight in a distant band can pull a mark far out, and the centre too.", "Densities of states are of both spins, and are converged to about 5%, except beside narrow peaks and in dips. Those at the Fermi level are averaged over about 0.1 eV, so beside a steep edge they take in its tail.", "The rest of the states lies in shells that aren't named, such as most elements' outer s, or in no orbital, as between the atoms. Most metals' empty p shells aren't projected on, so their neighbours' counts and shares take in part of that weight.", "The d shells of Y and Sc are wide enough to take in part of the neighbours' states, so their weight in the filled states and at the Fermi level can be too high."], "values": {"filled_shells": {"Y 4d": {"electrons_per_atom": 1.9, "centre_eV": null, "lower_mark_eV": null, "upper_mark_eV": -1.1}, "Sc 3d": {"electrons_per_atom": 1.8, "centre_eV": null, "lower_mark_eV": null, "upper_mark_eV": -1.2}, "Ge 4s": {"electrons_per_atom": 1.4, "centre_eV": -8.47, "lower_mark_eV": -8.8, "upper_mark_eV": -7.4}, "Ge 4p": {"electrons_per_atom": 3.4, "centre_eV": -2.19, "lower_mark_eV": -3.7, "upper_mark_eV": -1.3}, "C 2p": {"electrons_per_atom": 3.4, "centre_eV": -2.72, "lower_mark_eV": -4.0, "upper_mark_eV": -1.6}}, "states_at_the_fermi_level_per_eV_per_atom": 0.056, "mean_states_per_eV_per_atom_in_ranges_from_the_fermi_level": {"−1.5 to 0 eV": 0.28, "−0.3 to 0 eV": 0.045, "0 to 0.3 eV": 0.24, "0 to 1.5 eV": 0.6}, "shares_at_the_fermi_level_percent": {"Y 4d": 57, "Sc 3d": 25, "Ge 4p": 10, "C 2p": 4, "the rest": 4}, "states_at_the_fermi_level_per_eV_per_atom_of_its_element": {"Y 4d": 0.11, "Sc 3d": 0.05, "Ge 4s": 0.001, "Ge 4p": 0.019, "C 2p": 0.014}}, "structure": {"cell": {"a": 4.393, "c": 15.058}, "sites": [["Y", "4e", 0, 0, 0.1654], ["Sc", "4c", 0, 0.5, 0], ["Ge", "4e", 0, 0, 0.3666], ["C", "2a", 0, 0, 0]], "relaxed_in": "r²SCAN", "starting_structure": "a calculated one from the Alexandria database"}, "ground_state": {"method": "r²SCAN", "program": "our DFT code", "energy_above_hull_meV_per_atom": 0, "magnetic_order": "none"}, "notes_on_the_results": {"notes": ["Part of Y 4d lies far down, among the s bands, which pull its lower mark down to −7.6 eV, and can pull its centre too, which comes out at −2.62 eV, so neither is given as a value.", "Part of Sc 3d lies far down, among the s bands, which pull its lower mark down to −7.4 eV, and can pull its centre too, which comes out at −2.63 eV, so neither is given as a value.", "Within 1.5 eV of the Fermi level the density of states, per eV and atom and averaged over about 0.1 eV, is highest (0.96) at +1.45 eV. Within 1.5 eV of the Fermi level it is lowest (0.039) at −0.10 eV."]}, "run_times": {"this_property": ["Our DFT code, r²SCAN single point with density of states (7 atoms, 9×9×9 k-mesh, 16×16×16 k-mesh for the density of states): 14 s on 16 vCPUs (AMD EPYC)."]}}